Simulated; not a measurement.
{"formula": "NbOF3", "space_group": "P4_2/mnm", "property": "relaxed structure and formation energy", "method": {"name": "r²SCAN+rVV10", "program": "dft", "known_error": "On crystals of molecules or chains in our tests, it missed measured formation enthalpies by 0.07 eV per atom and volumes by 3% on average; but in 131 F-rich crystals, r²SCAN+rVV10, mostly without a U, made every volume smaller than the measured one, by 6% on average. Its competing phases and elements may have used any of our builds. Put on one zero, their energies agreed within 0.13 meV per atom in nine of ten, but about one magnetic run in fifty ended in another state."}, "notes": ["The hull is built from a list of measured and predicted phases of these elements, in the same method. Most of those were relaxed by a learned potential and then loosely by DFT, which in a few left the potential's cell as it was.", "In our tests the cohesive energies of 22 transition metals missed by 0.4 eV per atom on average, and a compound carries its elements' errors in proportion.", "A label such as F1 counts that element's sites, in the structure's order.", "The formation energy is relative to bcc Nb, O₂ molecules and F₂ molecules.", "In a wide-gap oxide of Ti, V, Nb, Ta, Mo or W, the gap in r²SCAN+rVV10 is typically 0 to 15% below the measured edge of absorption, by our tests."], "structure": {"cell": {"a": 8.324, "c": 3.788}, "sites": [["Nb", "4f", 0.1461, 0.1461, 0], ["O", "4g", 0.3744, 0.6256, 0], ["F", "4g", 0.1042, 0.8958, 0], ["F", "8i", 0.1226, 0.3656, 0]], "relaxed_in": "r²SCAN+rVV10", "before_relaxation": {"source": "a calculated one from the Materials Project", "space_group": "P4_2/mnm", "cell": {"a": 9.357, "c": 3.86}, "sites": [["Nb", "4f", 0.1313, 0.1313, 0], ["O", "4g", 0.3849, 0.6151, 0], ["F", "4g", 0.0947, 0.9053, 0], ["F", "8i", 0.1075, 0.3307, 0]]}}, "values": {"formation_energy_eV_per_atom": -3.226, "energy_above_hull_meV_per_atom": 64, "cohesive_energy_eV_per_atom": 5.68, "band_gap_eV": 3.85, "gap_is_direct": false, "least_direct_gap_eV": 4.02, "density_g_per_cm3": 4.2, "volume_Å3_per_atom": 13.12, "magnetic_order": "none", "dimensions_of_bonding": 1, "is_polar": false, "nearest_neighbours_Å": {"Nb–F": 1.84, "Nb–O": 1.91}, "neighbours": {"Nb": "4 F (2 at 1.84 and 2 at 2.11 Å) and 2 O at 1.91 Å [NbF₄O₂ octahedron, uneven bonds, angles 71 to 102°]", "O": "2 Nb at 1.91 Å (165° apart)", "F1": "2 Nb at 2.11 Å (109° apart)", "F2": "1 Nb at 1.84 Å"}, "shortest_distances_of_other_pairs_Å": {"Nb–Nb": 3.44}, "lowest_mixture_of_other_formulas": [{"formula": "NbF5", "space_group": "C2/m", "share_of_atoms": 0.6, "formation_energy_eV_per_atom": -3.36, "structure_is_from": "the Materials Project"}, {"formula": "NbO2F", "space_group": "P3_121", "share_of_atoms": 0.4, "formation_energy_eV_per_atom": -3.109, "structure_is_from": "our own calculations"}], "energy_above_that_mixture_meV_per_atom": 34}, "notes_on_the_results": {"notes": ["DFT reaches this structure both by itself and after a learned potential has taken the relaxation's first steps. No distortion of lower symmetry was looked for, except any that an order of spins or orbitals brings, so the crystal may be unstable against one.", "Through its 2 O and 4 F, Nb shares an edge with 1 Nb, and corners with 2 Nb (Nb–O–Nb 165°).", "The strongest bonds, judged by their lengths, form chains, and the shortest contact between those is F–F at 2.86 Å.", "The crystal lies 64 meV per atom above another structure of this formula, one from our own calculations in space group Cmcm. That structure has a formation energy of −3.289 eV per atom and 12.8 Å³ per atom, and is listed with 10 atoms in its primitive cell. On its own mesh of k-points, that structure's gap is 3.0 eV in r²SCAN+rVV10.", "No moments survive from a start with parallel spins.", "The band gap is indirect, from a point near k = (0.46, 0.46, 0.12) to Γ. The least direct gap lies at a point near k = (0, 0, 0.05). Here k is in the reciprocal axes of the conventional cell."]}, "run_times": {"relaxation_and_ground_state": ["The learned potential PET-MAD, first guess at the structure, which DFT may not use (20 atoms): 9 s on 4 vCPUs (AMD EPYC).", "r²SCAN+rVV10 single point, 2 runs (20 atoms, spin-polarised): 13 s (32 k-points) and 23 s (24 k-points) on 4 vCPUs (Intel Xeon).", "r²SCAN+rVV10 relaxation, 3 runs (20 atoms): from 14 s (24 k-points, 2 steps) to 31 s (32 k-points, 8 steps) on 4 vCPUs (Intel Xeon), summing to 74 s.", "r²SCAN+rVV10 relaxation (20 atoms, 160 k-points, 2 steps): 10 s on 16 vCPUs (Intel Xeon).", "r²SCAN+rVV10 single point with band energies, 3 runs (20 atoms, 32 k-points): from 5 s (bands at 26 k-points) to 10 s (bands at 29 k-points) on 16 vCPUs, summing to 25 s.", "Together these used 17 vCPU-minutes."]}}